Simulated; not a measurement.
{"formula": "CeAgSn", "space_group": "P6_3mc", "property": "Bader charges", "method": {"name": "r²SCAN, with Bader's analysis of the density", "program": "our DFT code", "known_error": "In our tests on over 100 crystals, our DFT code's and VASP's mean charges of an element differed by 0.01 e in the median, and by about 0.3 e at most, in perchlorates, where our DFT code's match a calculation with all the electrons."}, "notes": ["A Bader charge is not an oxidation state: in a salt it's usually smaller, and in an alloy it also counts how the atoms share the space.", "Our own script averages the atoms' charges, and gives any maximum of the density on a bond between two like atoms of a non-metal or metalloid to those atoms.", "Electrons between the atoms, as in an electride, count as an atom's unless the density has a maximum there.", "The values leave out spin–orbit coupling.", "The remaining notes are on the crystal's structure and ground state.", "r²SCAN leaves the 4f electron of trivalent Ce at the Fermi level, which can make an insulator a metal. A partly filled 4f shell has several states in r²SCAN, and a calculation can end in one that is up to 0.1 eV per atom above the lowest.", "r²SCAN can give a metal moments that are too large, or that the real one lacks, and can choose the wrong order."], "caution": "The crystal's structure or ground state is in some doubt; see the notes after the results.", "structure": {"cell": {"a": 4.806, "c": 7.764}, "sites": [["Ce", "2a", 0, 0, 0], ["Ag", "2b", "1/3", "2/3", 0.2007], ["Sn", "2b", "1/3", "2/3", 0.7803]], "relaxed_in": "r²SCAN", "starting_structure": "a calculated one from the Materials Project"}, "values": {"mean_charges_e": {"Ce": 1.45, "Ag": -0.68, "Sn": -0.77}, "mean_basin_volumes_Å3": {"Ce": 22.9, "Ag": 24.4, "Sn": 30.4}}, "ground_state": {"method": "r²SCAN", "program": "our DFT code", "energy_above_hull_meV_per_atom": 0, "magnetic_order": "antiferromagnetic"}, "notes_on_the_results": {"notes": ["The remaining notes are on the crystal's structure and ground state.", "Learned potentials relaxed some other structures of this formula and put them higher, and DFT didn't calculate them, so one may still be lower."]}, "run_times": {"this_property": ["Our DFT code, r²SCAN single point with Bader charges (12 atoms, 350 k-points, spin-polarised): 1.9 min on 16 vCPUs (AMD EPYC)."]}}